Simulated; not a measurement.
{"subject": "A step of wet etching: the Si–C bond of SiF₃–CH₂SiH₃, attacked in water by water, with 3 further water molecules", "context": "The cluster is a free molecule that stands for one site of SiC or SiCO, with no lattice to hold it. The etchant is met in rinses and every aqueous bath. Clusters and etchants are crossed systematically, so this needn't be a workable etch, and one step's rate isn't a film's etch rate.", "cluster_smiles": "F[Si:1](F)(F)[CH2:2][SiH3]", "etchant_smiles": "[OH2:3]", "numbered_atoms": "1 is the centre, 2 leaves it, and 3 or an atom like it attacks. Protons on N, O, S and halogens are free to move, so the names are of the starting forms.", "total_charge": 0, "method": {"search": "A learned potential (OrbMol-v2), with a correction for the solvent that we fitted to DFT, searched at random for the complexes, intermediates and saddles, with protons passing directly or by way of the other molecules. It kept only paths on which the named etchant breaks the named bond, though a water may bind the centre too, and which leave the cluster's other bonds whole. So an attack by another of the molecules, on another bond or on a capping group may be faster. Most of that search ran on a quicker network that we taught to copy the potential, which then refined the lowest. All structures are closed shells, so no path by way of radicals, or of the solid's own electrons and holes, was searched.", "structures_and_vibrations": "B3LYP-D4 in PySCF, in a C-PCM continuum of water with SMD's radii (but at least 2 Å for metals), then converged the lowest candidates, followed each saddle downhill to both its ends by relaxations in short steps, and gave the vibrations, by differences of its forces. Its basis is def2-SVP on H to F, and def2-TZVP on heavier atoms without the main groups' f functions, with diffuse functions on N, chalcogens and halogens. Every structure, vibration and energy here is from DFT or beyond. ", "energies": "Final energies are single points by PySCF, in the def2-TZVPD basis with density fitting, in SMD's continuum of water at 25 °C, with SMD18's radii for Br and I and at least 2 Å for each metal. Elements past Kr have def2's scalar-relativistic core potentials, and there is no other relativity, no spin–orbit coupling and no counterpoise correction. The second continuum is C-PCM, with 1.2 times the van der Waals radii (1.32 Å for H, and at least 2.4 Å for metals) and no surface tensions. The values in a vacuum are on the same structures. There most ions with two or more negative charges don't bind their last electrons, which only the basis holds in. CCSD(T) is a composite estimate of its basis limit in a vacuum, with ωB97M-V's solvation energy added: Hartree–Fock in quadruple zeta, MP2's correlation extrapolated from triple and quadruple zeta (both by PySCF), and Psi4's DLPNO-CCSD(T) less its local MP2 in triple zeta, with its normal cut-offs, but for a tight one on pairs and looser ones on triples. The bases are jun-cc-pV(n+d)Z for H, B to F and Al to Cl, cc-pwCVnZ for the d block, and aug-cc-pwCVnZ less its highest diffuse shell for the heavier p block, with core potentials from Cu on. The d block's outer cores and the heavier p block's d shells are correlated, and other cores are frozen. On 14 small reactions of ours, the local approximation was 0.014 eV (0.6% of their mean size) from canonical CCSD(T) on average, and at most 0.04 eV (3%), and bound every complex a little too weakly.", "charges_and_bond_orders": "Charges, Wiberg's bond orders (both in intrinsic atomic orbitals) and frontier levels are ωB97M-V's in SMD. Atoms are numbered by their lines in that point's own structure, and angles are in degrees.", "free_energies": "A free energy adds to each method's energy the zero-point and thermal terms of a rigid rotor and harmonic oscillator, with Grimme's free-rotor entropy for soft modes, at 1 mol/L. Each state is the lowest arrangement that was found for it, with no symmetry number or entropy of conformers, so values are for one bond. Changes of conformer and of hydrogen bonds, the moves of protons away from an intermediate's centre or within the reactants' and products' complexes, and a metal's uptake of water are all taken to be fast.", "barriers_and_rates": "The barrier is the largest rise in free energy along the path, from the separate reactants, their complex, or any intermediate that is reached before that rise's top. B3LYP-D4, with estimated thermal terms, judges which minima off the path are so reached. But where such a minimum seemed deep enough to raise the barrier, and its way in lay within about 30 kJ/mol of that top, ωB97M-V at 25 °C settles it for all methods. Every method's barrier is along the path that is lowest by ωB97M-V, which needn't be its own lowest. Rates are Eyring's, with no tunnelling or recrossing. The continuum is that of pure water at 25 °C at every temperature, which is a rough stand-in for a hot or concentrated bath, and its own entropy is counted in the energy. Bringing molecules together costs a gas's entropy here, so a barrier from the separate reactants probably grows too fast with temperature, by roughly 15 kJ/mol in 100 K, and these rates give no reliable activation energy."}, "known_errors": "These calculations missed their check against measurements, in every method. On 31 measured rates of molecules in water, ωB97M-V's barriers are 13 kJ/mol (17%) off on average, which is over a hundredfold in rate. It orders 49 of 53 clearly different pairs of molecules' rates rightly, but its differences are about as far off as the measured ones are large. Against 19 etch rates of Si, Ge and their compounds, each taken as one site's barrier, it's 27 kJ/mol (30%) off, and orders only 16 of 21 clear pairs rightly, so it doesn't predict selectivities. Its 22 activation energies are 30 kJ/mol (51%) too low on average. No molecule tested an oxidation, fluoride's attack on Si, or any bond of Si or Ge but Si–O, and nothing tested HfO₂, ZrO₂, a low-k film or any III–V compound but AlN. In our own tests, three new searches in place of the one, with an earlier and less thorough way of following them up, moved 102 barriers by 4 kJ/mol (6%) on average, 13 of them by over 10, and by at most 26. Converging and vibrating the structures again in a triple-zeta basis on every atom moved 21 smaller cases' barriers by 1.2 kJ/mol (1.4%) on average, and by at most 4. The forces leave out the grid's response. Adding it, on a finer grid, moved 34 structures' free energies by 0.3 kJ/mol on average (0.4% of a typical barrier), and by at most 3.", "separate_reactants": {"about": "The zero of every level is the cluster alone at 1 mol/L, and the etchant together with its waters at 13.8 mol/L, which is pure water's 55.3 shared among such clusters, each in the continuum.", "cluster": {"centre": "Si2", "centre's_charge": 2.04, "centre's_neighbours": [{"atoms": "Si2–C5", "group": "CH₂(Si), which leaves", "length_ang": 1.812, "bond_order": 0.83, "charge": -1.17}, {"atoms": "Si2–F1", "group": "F", "length_ang": 1.598, "bond_order": 0.65, "charge": -0.57, "hydrogen_bonds_accepted": 0, "angle_from_the_leaving_atom": 113}, {"atoms": "Si2–F3", "group": "F", "length_ang": 1.598, "bond_order": 0.65, "charge": -0.57, "hydrogen_bonds_accepted": 0, "angle_from_the_leaving_atom": 113}, {"atoms": "Si2–F4", "group": "F", "length_ang": 1.598, "bond_order": 0.66, "charge": -0.57, "hydrogen_bonds_accepted": 0, "angle_from_the_leaving_atom": 114}], "highest_filled_eV": -11.621, "lowest_empty_eV": 0.844}, "etchant_with_its_waters": {"molecules": "4 H₂O", "highest_filled_eV": -11.552}}, "mechanism": "associative: the centre takes a new group, and the bond breaks afterwards", "lowest_path_found": [{"point": "the reactants' complex", "molecules": "Si₂CH₅F₃ + 4 H₂O", "free_energy_at_25_C_kJ_per_mol": {"ωB97M-V": 19.4, "PBE0-D3(BJ)": 19.5, "r²SCAN-D4": 18.0, "LC-ωPBE-D3(BJ)": 19.6, "CCSD(T)": 22.7, "ωB97M-V in C-PCM": 25.7}, "energy_without_thermal_terms_by_ωB97M-V_kJ_per_mol": -20.7, "centre": "Si2", "centre's_charge": 2.02, "centre's_neighbours": [{"atoms": "Si2–C5", "group": "CH₂(Si), which leaves", "length_ang": 1.811, "bond_order": 0.83, "charge": -1.16}, {"atoms": "Si2–F1", "group": "F", "length_ang": 1.602, "bond_order": 0.65, "charge": -0.57, "hydrogen_bonds_accepted": 0, "angle_from_the_leaving_atom": 112}, {"atoms": "Si2–F3", "group": "F", "length_ang": 1.597, "bond_order": 0.65, "charge": -0.57, "hydrogen_bonds_accepted": 0, "angle_from_the_leaving_atom": 114}, {"atoms": "Si2–F4", "group": "F", "length_ang": 1.597, "bond_order": 0.66, "charge": -0.57, "hydrogen_bonds_accepted": 0, "angle_from_the_leaving_atom": 115}]}, {"point": "saddle 1", "what": "Between the two ends of its descents, Si2–O8 forms.", "unstable_mode_per_cm": "142i", "that_mode_mostly_changes": ["Si2–O8"], "free_energy_at_25_C_kJ_per_mol": {"ωB97M-V": 32.9, "PBE0-D3(BJ)": 35.9, "r²SCAN-D4": 32.4, "LC-ωPBE-D3(BJ)": 35.6, "CCSD(T)": 40.3, "ωB97M-V in C-PCM": 37.7}, "energy_without_thermal_terms_by_ωB97M-V_kJ_per_mol": -19.2, "centre": "Si2", "centre's_charge": 1.96, "centre's_neighbours": [{"atoms": "Si2–C5", "group": "CH₂(Si), which leaves", "length_ang": 1.834, "bond_order": 0.81, "charge": -1.14}, {"atoms": "Si2–F1", "group": "F", "length_ang": 1.613, "bond_order": 0.63, "charge": -0.58, "hydrogen_bonds_accepted": 0, "angle_from_the_leaving_atom": 121}, {"atoms": "Si2–F3", "group": "F", "length_ang": 1.642, "bond_order": 0.58, "charge": -0.61, "hydrogen_bonds_accepted": 0, "angle_from_the_leaving_atom": 101}, {"atoms": "Si2–F4", "group": "F", "length_ang": 1.612, "bond_order": 0.64, "charge": -0.58, "hydrogen_bonds_accepted": 0, "angle_from_the_leaving_atom": 121}, {"atoms": "Si2–O8", "group": "OH₂", "length_ang": 2.272, "bond_order": 0.22, "charge": -0.71, "hydrogen_bonds_accepted": 1, "angle_from_the_leaving_atom": 85}]}, {"point": "intermediate 1", "what": "an adduct", "molecules": "Si₂CH₇OF₃ + 3 H₂O", "free_energy_at_25_C_kJ_per_mol": {"ωB97M-V": 23.0, "PBE0-D3(BJ)": 23.1, "r²SCAN-D4": 17.9, "LC-ωPBE-D3(BJ)": 20.2, "CCSD(T)": 31.4, "ωB97M-V in C-PCM": 28.2}, "energy_without_thermal_terms_by_ωB97M-V_kJ_per_mol": -23.6, "centre": "Si2", "centre's_charge": 1.94, "centre's_neighbours": [{"atoms": "Si2–C5", "group": "CH₂(Si), which leaves", "length_ang": 1.86, "bond_order": 0.76, "charge": -1.14}, {"atoms": "Si2–F1", "group": "F", "length_ang": 1.643, "bond_order": 0.61, "charge": -0.59, "hydrogen_bonds_accepted": 0, "angle_from_the_leaving_atom": 121}, {"atoms": "Si2–F3", "group": "F", "length_ang": 1.704, "bond_order": 0.5, "charge": -0.66, "hydrogen_bonds_accepted": 0, "angle_from_the_leaving_atom": 95}, {"atoms": "Si2–F4", "group": "F", "length_ang": 1.703, "bond_order": 0.5, "charge": -0.66, "hydrogen_bonds_accepted": 0, "angle_from_the_leaving_atom": 95}, {"atoms": "Si2–O9", "group": "OH₂", "length_ang": 1.747, "bond_order": 0.55, "charge": -0.72, "hydrogen_bonds_accepted": 0, "angle_from_the_leaving_atom": 120}], "imaginary_modes_counted_as_real_per_cm": ["5i"]}, {"point": "saddle 2", "what": "Between the two ends of its descents, H17 moves from O7 to O8.", "unstable_mode_per_cm": "236i", "that_mode_mostly_changes": ["O7–H17", "O8–H17"], "free_energy_at_25_C_kJ_per_mol": {"ωB97M-V": 28.2, "PBE0-D3(BJ)": 26.2, "r²SCAN-D4": 18.6, "LC-ωPBE-D3(BJ)": 23.5, "CCSD(T)": 41.1, "ωB97M-V in C-PCM": 38.0}, "energy_without_thermal_terms_by_ωB97M-V_kJ_per_mol": -16.1, "centre": "Si2", "centre's_charge": 1.92, "centre's_neighbours": [{"atoms": "Si2–C5", "group": "CH₂(Si), which leaves", "length_ang": 1.864, "bond_order": 0.75, "charge": -1.14}, {"atoms": "Si2–F1", "group": "F", "length_ang": 1.646, "bond_order": 0.6, "charge": -0.6, "hydrogen_bonds_accepted": 0, "angle_from_the_leaving_atom": 121}, {"atoms": "Si2–F3", "group": "F", "length_ang": 1.711, "bond_order": 0.5, "charge": -0.66, "hydrogen_bonds_accepted": 0, "angle_from_the_leaving_atom": 94}, {"atoms": "Si2–F4", "group": "F", "length_ang": 1.74, "bond_order": 0.46, "charge": -0.63, "hydrogen_bonds_accepted": 1, "angle_from_the_leaving_atom": 93}, {"atoms": "Si2–O7", "group": "OH", "length_ang": 1.707, "bond_order": 0.62, "charge": -0.8, "hydrogen_bonds_accepted": 1, "angle_from_the_leaving_atom": 121}], "other_changing_bonds": [{"atoms": "O7–H17", "length_ang": 1.274, "bond_order": 0.35}, {"atoms": "O8–H17", "length_ang": 1.149, "bond_order": 0.48}]}, {"point": "intermediate 2", "what": "an adduct", "molecules": "Si₂CH₆OF₃⁻ + H₃O⁺ + 2 H₂O", "free_energy_at_25_C_kJ_per_mol": {"ωB97M-V": 23.6, "PBE0-D3(BJ)": 21.9, "r²SCAN-D4": 17.2, "LC-ωPBE-D3(BJ)": 19.8, "CCSD(T)": 35.7, "ωB97M-V in C-PCM": 35.8}, "energy_without_thermal_terms_by_ωB97M-V_kJ_per_mol": -28.2, "centre": "Si2", "centre's_charge": 1.92, "centre's_neighbours": [{"atoms": "Si2–C5", "group": "CH₂(Si), which leaves", "length_ang": 1.866, "bond_order": 0.75, "charge": -1.13}, {"atoms": "Si2–F1", "group": "F", "length_ang": 1.743, "bond_order": 0.45, "charge": -0.63, "hydrogen_bonds_accepted": 1, "angle_from_the_leaving_atom": 92}, {"atoms": "Si2–F3", "group": "F", "length_ang": 1.721, "bond_order": 0.49, "charge": -0.66, "hydrogen_bonds_accepted": 0, "angle_from_the_leaving_atom": 94}, {"atoms": "Si2–F4", "group": "F", "length_ang": 1.647, "bond_order": 0.6, "charge": -0.6, "hydrogen_bonds_accepted": 0, "angle_from_the_leaving_atom": 120}, {"atoms": "Si2–O10", "group": "OH", "length_ang": 1.701, "bond_order": 0.65, "charge": -0.85, "hydrogen_bonds_accepted": 1, "angle_from_the_leaving_atom": 123}], "imaginary_modes_counted_as_real_per_cm": ["16i"]}, {"point": "saddle 3", "what": "Between the two ends of its descents, Si2–C5 breaks and H20 moves from O9 to C5.", "unstable_mode_per_cm": "1149i", "that_mode_mostly_changes": ["O9–H20", "C5–H20"], "free_energy_at_25_C_kJ_per_mol": {"ωB97M-V": 150.2, "PBE0-D3(BJ)": 146.0, "r²SCAN-D4": 131.9, "LC-ωPBE-D3(BJ)": 147.8, "CCSD(T)": 164.6, "ωB97M-V in C-PCM": 157.9}, "energy_without_thermal_terms_by_ωB97M-V_kJ_per_mol": 103.9, "centre": "Si2", "centre's_charge": 1.98, "centre's_neighbours": [{"atoms": "Si2–C5", "group": "CH₃(Si), which leaves", "length_ang": 2.004, "bond_order": 0.49, "charge": -1.1}, {"atoms": "Si2–F1", "group": "F", "length_ang": 1.633, "bond_order": 0.61, "charge": -0.59, "hydrogen_bonds_accepted": 0, "angle_from_the_leaving_atom": 114}, {"atoms": "Si2–F3", "group": "F", "length_ang": 1.672, "bond_order": 0.53, "charge": -0.63, "hydrogen_bonds_accepted": 0, "angle_from_the_leaving_atom": 88}, {"atoms": "Si2–F4", "group": "F", "length_ang": 1.709, "bond_order": 0.49, "charge": -0.63, "hydrogen_bonds_accepted": 1, "angle_from_the_leaving_atom": 87}, {"atoms": "Si2–O8", "group": "OH", "length_ang": 1.664, "bond_order": 0.73, "charge": -0.88, "hydrogen_bonds_accepted": 1, "angle_from_the_leaving_atom": 128}], "other_changing_bonds": [{"atoms": "C5–H20", "length_ang": 1.327, "bond_order": 0.46}, {"atoms": "O9–H20", "length_ang": 1.337, "bond_order": 0.32}]}, {"point": "the products' complex", "molecules": "SiH₃O₂F₃ + SiCH₆ + 2 H₂O", "free_energy_at_25_C_kJ_per_mol": {"ωB97M-V": -57.0, "PBE0-D3(BJ)": -48.1, "r²SCAN-D4": -59.6, "LC-ωPBE-D3(BJ)": -53.7, "CCSD(T)": -53.7, "ωB97M-V in C-PCM": -52.9}, "energy_without_thermal_terms_by_ωB97M-V_kJ_per_mol": -97.4, "centre": "Si2", "centre's_charge": 2.03, "centre's_neighbours": [{"atoms": "Si2–C5", "group": "CH₃(Si), which leaves", "length_ang": 4.105, "bond_order": 0, "charge": -0.88}, {"atoms": "Si2–F1", "group": "F", "length_ang": 1.627, "bond_order": 0.6, "charge": -0.6, "hydrogen_bonds_accepted": 0}, {"atoms": "Si2–F3", "group": "F", "length_ang": 1.628, "bond_order": 0.6, "charge": -0.6, "hydrogen_bonds_accepted": 0}, {"atoms": "Si2–F4", "group": "F", "length_ang": 1.666, "bond_order": 0.55, "charge": -0.63, "hydrogen_bonds_accepted": 0}, {"atoms": "Si2–O7", "group": "OH₂", "length_ang": 1.882, "bond_order": 0.42, "charge": -0.72, "hydrogen_bonds_accepted": 0}, {"atoms": "Si2–O9", "group": "OH", "length_ang": 1.639, "bond_order": 0.76, "charge": -0.92, "hydrogen_bonds_accepted": 0}], "imaginary_modes_counted_as_real_per_cm": ["46i"]}], "barrier": {"at_25_C_kJ_per_mol": {"ωB97M-V": 150.2, "PBE0-D3(BJ)": 146.0, "r²SCAN-D4": 131.9, "LC-ωPBE-D3(BJ)": 147.8, "CCSD(T)": 164.6, "ωB97M-V in C-PCM": 157.9}, "range_over_the_methods_kJ_per_mol": 32.7, "that_range_as_percent_of_ωB97M-V's_barrier": 22, "by_ωB97M-V_it_runs": "from the separate reactants to saddle 3", "its_parts_by_ωB97M-V_kJ_per_mol": {"energy_in_a_vacuum": 125.6, "the_continuum": -21.8, "zero_point_energy": -1.0, "thermal_enthalpy": -2.3, "minus_T_times_entropy": 49.6}, "the_same_rise_by_the_structures'_B3LYP-D4_kJ_per_mol": 158.1}, "rates": [{"celsius": 25, "barrier_by_ωB97M-V_kJ_per_mol": 150.2, "log10_of_the_rate_per_second_in_pure_water": {"ωB97M-V": -13.5, "PBE0-D3(BJ)": -12.8, "r²SCAN-D4": -10.3, "LC-ωPBE-D3(BJ)": -13.1, "CCSD(T)": -16.1, "ωB97M-V in C-PCM": -14.9}}, {"celsius": 80, "barrier_by_ωB97M-V_kJ_per_mol": 159.6, "log10_of_the_rate_per_second_in_pure_water": {"ωB97M-V": -10.7, "PBE0-D3(BJ)": -10.1, "r²SCAN-D4": -8.0, "LC-ωPBE-D3(BJ)": -10.4, "CCSD(T)": -12.9, "ωB97M-V in C-PCM": -11.9}}, {"celsius": 160, "barrier_by_ωB97M-V_kJ_per_mol": 173.4, "log10_of_the_rate_per_second_in_pure_water": {"ωB97M-V": -7.9, "PBE0-D3(BJ)": -7.4, "r²SCAN-D4": -5.7, "LC-ωPBE-D3(BJ)": -7.7, "CCSD(T)": -9.7, "ωB97M-V in C-PCM": -8.9}}], "another_path": {"mechanism": "associative: the centre takes a new group, and the bond breaks afterwards", "points": ["the reactants' complex", "saddle 1", "intermediate 1", {"point": "saddle 4", "what": "Between the two ends of its descents, Si2–C5 breaks and H20 moves from O8 to C5.", "unstable_mode_per_cm": "1238i", "that_mode_mostly_changes": ["C5–H20"], "free_energy_at_25_C_kJ_per_mol": {"ωB97M-V": 151.0, "PBE0-D3(BJ)": 146.7, "r²SCAN-D4": 133.7, "LC-ωPBE-D3(BJ)": 147.7, "CCSD(T)": 165.8, "ωB97M-V in C-PCM": 159.1}, "energy_without_thermal_terms_by_ωB97M-V_kJ_per_mol": 109.3, "centre": "Si2", "centre's_charge": 1.97, "centre's_neighbours": [{"atoms": "Si2–C5", "group": "CH₃(Si), which leaves", "length_ang": 2.027, "bond_order": 0.47, "charge": -1.1}, {"atoms": "Si2–F1", "group": "F", "length_ang": 1.641, "bond_order": 0.6, "charge": -0.6, "hydrogen_bonds_accepted": 0, "angle_from_the_leaving_atom": 114}, {"atoms": "Si2–F3", "group": "F", "length_ang": 1.681, "bond_order": 0.52, "charge": -0.64, "hydrogen_bonds_accepted": 0, "angle_from_the_leaving_atom": 87}, {"atoms": "Si2–F4", "group": "F", "length_ang": 1.695, "bond_order": 0.51, "charge": -0.64, "hydrogen_bonds_accepted": 0, "angle_from_the_leaving_atom": 86}, {"atoms": "Si2–O8", "group": "OH", "length_ang": 1.648, "bond_order": 0.77, "charge": -0.92, "hydrogen_bonds_accepted": 0, "angle_from_the_leaving_atom": 129}], "other_changing_bonds": [{"atoms": "C5–H20", "length_ang": 1.355, "bond_order": 0.43}]}, "the products' complex"], "barrier_at_25_C_kJ_per_mol": {"ωB97M-V": 151.0, "PBE0-D3(BJ)": 146.7, "r²SCAN-D4": 133.7, "LC-ωPBE-D3(BJ)": 147.7, "CCSD(T)": 165.8, "ωB97M-V in C-PCM": 159.1}}, "net_reaction": {"about": "That bond's reaction with the neutral reagent, between separate molecules in the continuum with no explicit water, each at 1 mol/L but for water, which is pure. Against eight measured equilibria, ωB97M-V's net reactions are 28 kJ/mol (109%) too favourable for the four in which HF replaces a borate's OH, and 6 (47%) off on average for the rest.", "smiles": "F[Si](F)(F)C[SiH3] + O >> C[SiH3] + O[Si](F)(F)F", "free_energy_at_25_C_kJ_per_mol": {"ωB97M-V": -81.6, "PBE0-D3(BJ)": -76.3, "r²SCAN-D4": -86.6, "LC-ωPBE-D3(BJ)": -75.0, "CCSD(T)": -84.2, "ωB97M-V in C-PCM": -88.9}, "energy_without_thermal_terms_by_ωB97M-V_kJ_per_mol": -67.6}, "other_saddles_or_held_points": {"about": "These are the structures' own B3LYP-D4 energies, with no thermal terms, above the reactants' complex. None is on the paths above.", "list": [{"between": ["the reactants' complex", "an adduct"], "is_a_saddle": true, "energy_kJ_per_mol": 42.9, "changing_bonds_ang": ["Si–O 2.90", "Si–O 1.98"]}, {"between": ["the products' complex", "an adduct"], "is_a_saddle": true, "energy_kJ_per_mol": 150.9, "changing_bonds_ang": ["Si–C 2.14", "C–H 1.44", "O–H 1.20"]}]}, "starts_in_the_search": 8381, "series": ["Si–CH₂SiH₃, with OH or F on the centre, in which what changes is the number of F groups on the centre", "SiF₃ bound to a bridging C, in which what changes is the group that leaves", "SiF–CH₂SiH₃, with F or CH₂SiH₃ on the centre, in which what changes is the number of CH₂SiH₃ groups on the centre", "SiF₃ bound to SiH₃ through a bridge, in which what changes is the bridge", "SiF₃–CH₂SiH₃ with each etchant"], "structures_ang": {"the separate cluster": ["F 0.192 -0.428 2.384", "Si 0.651 -1.024 0.973", "F -0.305 -2.278 0.713", "F 2.100 -1.648 1.229", "C 0.609 0.200 -0.362", "Si -1.062 0.958 -0.806", "H 1.299 1.018 -0.084", "H 1.024 -0.279 -1.268", "H -1.998 -0.102 -1.254", "H -1.639 1.645 0.375", "H -0.871 1.939 -1.900"], "the reactants' complex": ["F -2.833 -2.495 -0.910", "Si -2.158 -1.116 -0.452", "F -2.326 -1.094 1.137", "F -3.134 0.013 -1.019", "C -0.442 -0.981 -1.015", "Si 0.771 -2.308 -0.446", "O 0.597 0.508 2.267", "O 2.531 1.186 0.433", "O 0.674 2.536 -1.077", "O -1.244 1.903 0.791", "H -0.055 -0.001 -0.691", "H -0.455 -0.976 -2.120", "H 0.387 -3.628 -1.003", "H 0.778 -2.395 1.035", "H 2.131 -1.953 -0.918", "H -0.141 0.969 1.794", "H 0.335 -0.424 2.303", "H 2.946 0.407 0.035", "H 1.904 0.834 1.114", "H 0.512 2.069 -1.911", "H 1.400 2.028 -0.635", "H -1.554 2.720 1.210", "H -0.623 2.196 0.078"], "saddle 1": ["F -0.380 0.869 -2.802", "Si -1.413 0.206 -1.756", "F -2.257 -0.662 -2.865", "F -2.607 1.210 -1.352", "C -0.874 -1.120 -0.609", "Si 0.562 -2.183 -1.201", "O 2.327 0.918 0.474", "O -0.246 1.605 -0.398", "O -1.059 1.478 2.123", "O 1.089 -0.103 2.709", "H -0.617 -0.727 0.385", "H -1.736 -1.800 -0.489", "H 0.225 -2.838 -2.490", "H 1.786 -1.366 -1.400", "H 0.850 -3.232 -0.192", "H 1.480 1.157 0.036", "H 2.729 0.252 -0.105", "H -0.265 2.524 -0.710", "H -0.611 1.622 0.537", "H -1.876 0.962 2.207", "H -0.337 0.879 2.446", "H 1.590 0.136 3.504", "H 1.639 0.214 1.949"], "intermediate 1": ["F 0.324 -3.284 -1.673", "Si -0.092 -2.050 -0.669", "F -1.284 -1.566 -1.785", "F 1.296 -2.367 0.266", "C -1.289 -2.309 0.730", "Si -1.644 -0.755 1.714", "O 2.344 0.736 0.469", "O 1.097 3.135 -0.122", "O 0.610 -0.473 -0.936", "O -0.510 1.634 -1.800", "H -2.254 -2.672 0.338", "H -0.898 -3.060 1.435", "H -2.216 0.308 0.847", "H -0.402 -0.218 2.331", "H -2.616 -1.027 2.806", "H 0.084 0.314 -1.349", "H 2.022 1.656 0.308", "H 1.371 -0.087 -0.357", "H 1.614 3.843 -0.540", "H -1.442 1.701 -1.540", "H 0.667 3.556 0.640", "H -0.028 2.277 -1.225", "H 3.246 0.708 0.113"], "saddle 2": ["F 0.789 1.908 2.447", "Si 0.536 1.140 1.013", "F -0.044 2.609 0.356", "F 0.958 -0.346 1.814", "C 1.914 0.969 -0.231", "Si 1.415 0.026 -1.768", "O -0.995 0.444 0.719", "O -1.656 -1.886 0.679", "O 0.637 -2.943 1.206", "O -2.923 1.653 -0.676", "H 2.254 1.965 -0.559", "H 2.773 0.440 0.213", "H 1.011 -1.366 -1.440", "H 0.269 0.683 -2.451", "H 2.539 -0.047 -2.739", "H -1.668 0.982 0.215", "H -1.337 -0.783 0.705", "H -0.802 -2.427 0.825", "H -1.977 -2.092 -0.216", "H 0.976 -2.047 1.426", "H 1.128 -3.214 0.415", "H -2.642 1.790 -1.595", "H -3.156 2.540 -0.359"], "intermediate 2": ["F -0.781 0.237 2.028", "Si 0.374 1.450 1.546", "F 1.638 2.560 1.185", "F 0.364 1.997 3.099", "C -0.805 2.185 0.300", "Si -0.880 1.283 -1.337", "O -1.606 -2.114 1.037", "O 0.837 -2.143 0.259", "O 1.038 -2.058 -2.320", "O 1.427 0.169 1.165", "H -1.829 2.181 0.710", "H -0.528 3.230 0.086", "H 0.469 1.157 -1.953", "H -1.749 2.009 -2.303", "H -1.430 -0.087 -1.176", "H -1.484 -1.219 1.426", "H -0.158 -2.238 0.496", "H 0.923 -2.110 -0.756", "H -2.227 -1.988 0.301", "H 1.775 -2.593 -2.656", "H 1.227 -1.153 -2.620", "H 1.106 -1.220 0.626", "H 2.298 0.464 0.859"], "saddle 3": ["F -2.146 -1.277 -2.161", "Si -1.277 -0.295 -1.188", "F -2.646 0.547 -0.729", "F 0.137 -1.195 -1.525", "C -1.123 -0.947 0.701", "Si -0.001 -1.878 1.949", "O -0.307 3.121 0.017", "O -0.638 1.087 -1.859", "O 0.812 0.851 0.922", "O 2.600 0.052 -0.906", "H -1.447 -1.889 0.211", "H -1.975 -0.553 1.270", "H 0.183 -1.035 3.149", "H -0.687 -3.136 2.323", "H 1.302 -2.183 1.317", "H -0.518 2.620 -0.801", "H 0.295 3.828 -0.263", "H 0.247 0.989 -2.242", "H 0.479 1.761 0.682", "H -0.149 -0.046 0.676", "H 1.571 0.650 0.304", "H 3.327 -0.491 -0.564", "H 1.961 -0.582 -1.282"], "the products' complex": ["F 2.108 -0.964 1.201", "Si 2.291 -0.377 -0.305", "F 3.355 0.853 -0.380", "F 3.463 -1.508 -0.654", "C -1.402 -1.855 0.711", "Si -3.084 -1.390 0.047", "O 0.975 0.878 0.180", "O 1.538 2.789 1.855", "O 1.390 -0.816 -1.602", "O -0.638 1.119 -1.894", "H -1.451 -2.813 1.253", "H -1.030 -1.083 1.402", "H -3.592 -2.416 -0.903", "H -4.079 -1.248 1.143", "H -3.035 -0.091 -0.681", "H 1.199 1.623 0.825", "H 1.430 2.503 2.777", "H -0.577 1.812 -2.571", "H 2.468 3.062 1.789", "H -0.677 -1.959 -0.112", "H 0.594 -0.295 -1.826", "H -1.587 0.979 -1.737", "H 0.342 1.196 -0.519"], "saddle 4": ["F -2.580 -0.698 -1.873", "Si -1.532 0.120 -0.910", "F -2.693 1.294 -0.598", "F -0.409 -1.143 -1.032", "C -1.677 -0.372 1.050", "Si -0.825 -1.508 2.323", "O 1.934 0.435 -2.622", "O -0.551 1.225 -1.640", "O 0.518 1.039 1.294", "O 2.611 0.207 0.027", "H -2.282 -1.170 0.571", "H -2.391 0.283 1.568", "H -1.740 -2.623 2.664", "H 0.433 -2.058 1.771", "H -0.538 -0.728 3.549", "H 2.388 1.101 -3.162", "H 1.968 -0.383 -3.144", "H 0.306 0.890 -1.983", "H 0.369 1.980 1.102", "H -0.531 0.348 0.997", "H 1.349 0.750 0.778", "H 3.411 0.720 0.216", "H 2.462 0.292 -0.946"]}, "run_times": ["search by a learned potential (OrbMol-v2) plus a model of solvation, 4 runs (11 to 23 atoms): 21 to 1,135 s each on 16 vCPUs (AMD EPYC, Intel Xeon).", "convergence of saddles, with the descents to their ends, by B3LYP-D4 in C-PCM water, in PySCF, 6 runs (23 atoms): 285 to 759 s each on 8 vCPUs (AMD EPYC, Intel Xeon).", "relaxation of the lowest candidates by B3LYP-D4 in C-PCM water, in PySCF, 5 runs (23 atoms): 167 to 515 s each on 8 vCPUs (AMD EPYC, Intel Xeon).", "vibrations by B3LYP-D4 in C-PCM water, in PySCF, 9 runs (23 atoms): 352 to 664 s each on 16 vCPUs (AMD EPYC, Intel Xeon).", "def2-TZVPD single points in PySCF, in four functionals in SMD water, and in ωB97M-V also in C-PCM and a vacuum, 15 runs (3 to 23 atoms): 18 to 692 s each on 4 vCPUs (AMD EPYC, Intel Xeon).", "relaxation of the lowest candidates by B3LYP-D4 in C-PCM water, in PySCF, 5 runs (3 to 12 atoms): 16 to 133 s each on 4 vCPUs (AMD EPYC, Intel Xeon).", "vibrations by B3LYP-D4 in C-PCM water, in PySCF, 5 runs (3 to 12 atoms): 7 to 235 s each on 4 vCPUs (AMD EPYC, Intel Xeon).", "search by a learned potential (OrbMol-v2) plus a model of solvation, 3 runs (3 to 8 atoms): 10 to 93 s each on 4 vCPUs (AMD EPYC, Intel Xeon)."]}